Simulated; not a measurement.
{"subject": "A step of wet etching: the Si–C bond of Si(OH)F₂–CH₂SiH₃, attacked in water by peracetic acid, as an oxidant, with 3 further water molecules", "context": "The cluster is a free molecule that stands for one site of SiC or SiCO, with no lattice to hold it. The etchant is met in mixtures of HF, H₂O₂ and acetic acid. Clusters and etchants are crossed systematically, so this needn't be a workable etch, and one step's rate isn't a film's etch rate.", "cluster_smiles": "O[Si:1](F)(F)[CH2:2][SiH3]", "etchant_smiles": "[OH:3][O:4]C(C)=O", "numbered_atoms": "1 is the centre, 2 leaves it, and 3 or an atom like it attacks, and parts from 4. Protons on N, O, S and halogens are free to move, so the names are of the starting forms.", "total_charge": 0, "method": {"search": "A learned potential (OrbMol-v2), with a correction for the solvent that we fitted to DFT, searched at random for the complexes, intermediates and saddles, with protons passing directly or by way of the other molecules. It kept only paths on which the named etchant breaks the named bond, though a water may bind the centre too, and which leave the cluster's other bonds whole. So an attack by another of the molecules, on another bond or on a capping group may be faster. Most of that search ran on a quicker network that we taught to copy the potential, which then refined the lowest. All structures are closed shells, so no path by way of radicals, or of the solid's own electrons and holes, was searched.", "structures_and_vibrations": "B3LYP-D4 in PySCF, in a C-PCM continuum of water with SMD's radii (but at least 2 Å for metals), then converged the lowest candidates, followed each saddle downhill to both its ends by relaxations in short steps, and gave the vibrations, by differences of its forces. Its basis is def2-SVP on H to F, and def2-TZVP on heavier atoms without the main groups' f functions, with diffuse functions on N, chalcogens and halogens. Every structure, vibration and energy here is from DFT or beyond. ", "energies": "Final energies are single points by PySCF, in the def2-TZVPD basis with density fitting, in SMD's continuum of water at 25 °C, with SMD18's radii for Br and I and at least 2 Å for each metal. Elements past Kr have def2's scalar-relativistic core potentials, and there is no other relativity, no spin–orbit coupling and no counterpoise correction. The second continuum is C-PCM, with 1.2 times the van der Waals radii (1.32 Å for H, and at least 2.4 Å for metals) and no surface tensions. The values in a vacuum are on the same structures. There most ions with two or more negative charges don't bind their last electrons, which only the basis holds in. CCSD(T) is a composite estimate of its basis limit in a vacuum, with ωB97M-V's solvation energy added: Hartree–Fock in quadruple zeta, MP2's correlation extrapolated from triple and quadruple zeta (both by PySCF), and Psi4's DLPNO-CCSD(T) less its local MP2 in triple zeta, with its normal cut-offs, but for a tight one on pairs and looser ones on triples. The bases are jun-cc-pV(n+d)Z for H, B to F and Al to Cl, cc-pwCVnZ for the d block, and aug-cc-pwCVnZ less its highest diffuse shell for the heavier p block, with core potentials from Cu on. The d block's outer cores and the heavier p block's d shells are correlated, and other cores are frozen. On 14 small reactions of ours, the local approximation was 0.014 eV (0.6% of their mean size) from canonical CCSD(T) on average, and at most 0.04 eV (3%), and bound every complex a little too weakly.", "charges_and_bond_orders": "Charges, Wiberg's bond orders (both in intrinsic atomic orbitals) and frontier levels are ωB97M-V's in SMD. Atoms are numbered by their lines in that point's own structure, and angles are in degrees.", "free_energies": "A free energy adds to each method's energy the zero-point and thermal terms of a rigid rotor and harmonic oscillator, with Grimme's free-rotor entropy for soft modes, at 1 mol/L. Each state is the lowest arrangement that was found for it, with no symmetry number or entropy of conformers, so values are for one bond. Changes of conformer and of hydrogen bonds, the moves of protons away from an intermediate's centre or within the reactants' and products' complexes, and a metal's uptake of water are all taken to be fast.", "barriers_and_rates": "The barrier is the largest rise in free energy along the path, from the separate reactants, their complex, or any intermediate that is reached before that rise's top. B3LYP-D4, with estimated thermal terms, judges which minima off the path are so reached. But where such a minimum seemed deep enough to raise the barrier, and its way in lay within about 30 kJ/mol of that top, ωB97M-V at 25 °C settles it for all methods. Every method's barrier is along the path that is lowest by ωB97M-V, which needn't be its own lowest. Rates are Eyring's, with no tunnelling or recrossing. The continuum is that of pure water at 25 °C at every temperature, which is a rough stand-in for a hot or concentrated bath, and its own entropy is counted in the energy. Bringing molecules together costs a gas's entropy here, so a barrier from the separate reactants probably grows too fast with temperature, by roughly 15 kJ/mol in 100 K, and these rates give no reliable activation energy."}, "known_errors": "These calculations missed their check against measurements, in every method. On 31 measured rates of molecules in water, ωB97M-V's barriers are 13 kJ/mol (17%) off on average, which is over a hundredfold in rate. It orders 49 of 53 clearly different pairs of molecules' rates rightly, but its differences are about as far off as the measured ones are large. Against 19 etch rates of Si, Ge and their compounds, each taken as one site's barrier, it's 27 kJ/mol (30%) off, and orders only 16 of 21 clear pairs rightly, so it doesn't predict selectivities. Its 22 activation energies are 30 kJ/mol (51%) too low on average. No molecule tested an oxidation, fluoride's attack on Si, or any bond of Si or Ge but Si–O, and nothing tested HfO₂, ZrO₂, a low-k film or any III–V compound but AlN. In our oxidations by peroxides, ωB97M-V is on average 14 kJ/mol (about 12% of the barrier) above CCSD(T) at 100 highest saddles whose O–O is over 1.7 Å, by up to 49, but on average level with it at 292 shorter ones. So a barrier with a long O–O is probably too high, and its choice between two mechanisms with unlike O–O lengths is unreliable. The products' complex is the lowest oxidised form that was found, which may lie further steps beyond the last saddle. In our own tests, three new searches in place of the one, with an earlier and less thorough way of following them up, moved 102 barriers by 4 kJ/mol (6%) on average, 13 of them by over 10, and by at most 26. Converging and vibrating the structures again in a triple-zeta basis on every atom moved 21 smaller cases' barriers by 1.2 kJ/mol (1.4%) on average, and by at most 4. The forces leave out the grid's response. Adding it, on a finer grid, moved 34 structures' free energies by 0.3 kJ/mol on average (0.4% of a typical barrier), and by at most 3.", "separate_reactants": {"about": "The zero of every level is the cluster alone at 1 mol/L, and the etchant together with its waters at 1 mol/L, each in the continuum.", "cluster": {"centre": "Si2", "centre's_charge": 1.97, "centre's_neighbours": [{"atoms": "Si2–C5", "group": "CH₂(Si), which leaves", "length_ang": 1.821, "bond_order": 0.82, "charge": -1.16}, {"atoms": "Si2–O1", "group": "OH", "length_ang": 1.62, "bond_order": 0.81, "charge": -0.9, "hydrogen_bonds_accepted": 0, "angle_from_the_leaving_atom": 112}, {"atoms": "Si2–F3", "group": "F", "length_ang": 1.612, "bond_order": 0.63, "charge": -0.58, "hydrogen_bonds_accepted": 0, "angle_from_the_leaving_atom": 111}, {"atoms": "Si2–F4", "group": "F", "length_ang": 1.612, "bond_order": 0.63, "charge": -0.58, "hydrogen_bonds_accepted": 0, "angle_from_the_leaving_atom": 111}], "highest_filled_eV": -11.476, "lowest_empty_eV": 0.779}, "etchant_with_its_waters": {"molecules": "C₂H₄O₃ + 3 H₂O", "highest_filled_eV": -11.032}}, "mechanism": "oxidation in several steps", "lowest_path_found": [{"point": "the reactants' complex", "molecules": "Si₂CH₆OF₂ + C₂H₄O₃ + 3 H₂O", "free_energy_at_25_C_kJ_per_mol": {"ωB97M-V": 21.0, "PBE0-D3(BJ)": 17.8, "r²SCAN-D4": 14.9, "LC-ωPBE-D3(BJ)": 20.7, "ωB97M-V in C-PCM": 27.6}, "energy_without_thermal_terms_by_ωB97M-V_kJ_per_mol": -35.0, "centre": "Si2", "centre's_charge": 1.95, "centre's_neighbours": [{"atoms": "Si2–C5", "group": "CH₂(Si), which leaves", "length_ang": 1.825, "bond_order": 0.82, "charge": -1.15}, {"atoms": "Si2–O1", "group": "OH", "length_ang": 1.613, "bond_order": 0.82, "charge": -0.9, "hydrogen_bonds_accepted": 1, "angle_from_the_leaving_atom": 114}, {"atoms": "Si2–F3", "group": "F", "length_ang": 1.613, "bond_order": 0.63, "charge": -0.58, "hydrogen_bonds_accepted": 0, "angle_from_the_leaving_atom": 111}, {"atoms": "Si2–F4", "group": "F", "length_ang": 1.616, "bond_order": 0.63, "charge": -0.58, "hydrogen_bonds_accepted": 0, "angle_from_the_leaving_atom": 110}]}, {"point": "saddle 1", "what": "Between the two ends of its descents, Si2–O7 forms and H21 moves from O7 to O13.", "unstable_mode_per_cm": "382i", "that_mode_mostly_changes": ["O7–H21", "O13–H21"], "free_energy_at_25_C_kJ_per_mol": {"ωB97M-V": 50.0, "PBE0-D3(BJ)": 49.4, "r²SCAN-D4": 39.6, "LC-ωPBE-D3(BJ)": 50.1, "ωB97M-V in C-PCM": 61.7}, "energy_without_thermal_terms_by_ωB97M-V_kJ_per_mol": -6.4, "note": "By ωB97M-V, with the thermal terms, it lies under a neighbouring minimum, and so is no barrier from that side.", "centre": "Si2", "centre's_charge": 1.89, "centre's_neighbours": [{"atoms": "Si2–C5", "group": "CH₂(Si), which leaves", "length_ang": 1.853, "bond_order": 0.77, "charge": -1.13}, {"atoms": "Si2–O1", "group": "OH", "length_ang": 1.646, "bond_order": 0.77, "charge": -0.9, "hydrogen_bonds_accepted": 0, "angle_from_the_leaving_atom": 123}, {"atoms": "Si2–F3", "group": "F", "length_ang": 1.665, "bond_order": 0.54, "charge": -0.63, "hydrogen_bonds_accepted": 0, "angle_from_the_leaving_atom": 98}, {"atoms": "Si2–F4", "group": "F", "length_ang": 1.632, "bond_order": 0.6, "charge": -0.59, "hydrogen_bonds_accepted": 0, "angle_from_the_leaving_atom": 119}, {"atoms": "Si2–O7", "group": "O(O)", "length_ang": 2.115, "bond_order": 0.28, "charge": -0.44, "hydrogen_bonds_accepted": 1, "angle_from_the_leaving_atom": 84}], "other_changing_bonds": [{"atoms": "O7–H21", "length_ang": 1.249, "bond_order": 0.38}, {"atoms": "O13–H21", "length_ang": 1.165, "bond_order": 0.46}]}, {"point": "intermediate 1", "what": "an adduct", "molecules": "Si₂C₃H₉O₄F₂⁻ + H₃O⁺ + 2 H₂O", "free_energy_at_25_C_kJ_per_mol": {"ωB97M-V": 53.2, "PBE0-D3(BJ)": 54.1, "r²SCAN-D4": 42.1, "LC-ωPBE-D3(BJ)": 55.9, "ωB97M-V in C-PCM": 61.2}, "energy_without_thermal_terms_by_ωB97M-V_kJ_per_mol": -16.3, "centre": "Si2", "centre's_charge": 1.87, "centre's_neighbours": [{"atoms": "Si2–C5", "group": "CH₂(Si), which leaves", "length_ang": 1.87, "bond_order": 0.75, "charge": -1.12}, {"atoms": "Si2–O1", "group": "OH", "length_ang": 1.69, "bond_order": 0.68, "charge": -0.84, "hydrogen_bonds_accepted": 1, "angle_from_the_leaving_atom": 125}, {"atoms": "Si2–F3", "group": "F", "length_ang": 1.707, "bond_order": 0.51, "charge": -0.65, "hydrogen_bonds_accepted": 0, "angle_from_the_leaving_atom": 94}, {"atoms": "Si2–F4", "group": "F", "length_ang": 1.648, "bond_order": 0.59, "charge": -0.6, "hydrogen_bonds_accepted": 0, "angle_from_the_leaving_atom": 120}, {"atoms": "Si2–O7", "group": "O(O)", "length_ang": 1.833, "bond_order": 0.46, "charge": -0.51, "hydrogen_bonds_accepted": 1, "angle_from_the_leaving_atom": 86}]}, {"point": "saddle 2", "what": "Between the two ends of its descents, Si2–O11 forms and H28 moves from O13 to O1.", "unstable_mode_per_cm": "67i", "that_mode_mostly_changes": ["Si2–O11"], "free_energy_at_25_C_kJ_per_mol": {"ωB97M-V": 77.6, "PBE0-D3(BJ)": 80.5, "r²SCAN-D4": 67.3, "LC-ωPBE-D3(BJ)": 79.4, "ωB97M-V in C-PCM": 91.0}, "energy_without_thermal_terms_by_ωB97M-V_kJ_per_mol": 10.5, "centre": "Si2", "centre's_charge": 1.83, "centre's_neighbours": [{"atoms": "Si2–C5", "group": "CH₂(Si), which leaves", "length_ang": 1.871, "bond_order": 0.74, "charge": -1.12}, {"atoms": "Si2–O1", "group": "OH", "length_ang": 1.737, "bond_order": 0.58, "charge": -0.82, "hydrogen_bonds_accepted": 1, "angle_from_the_leaving_atom": 106}, {"atoms": "Si2–F3", "group": "F", "length_ang": 1.704, "bond_order": 0.49, "charge": -0.61, "hydrogen_bonds_accepted": 1, "angle_from_the_leaving_atom": 101}, {"atoms": "Si2–F4", "group": "F", "length_ang": 1.69, "bond_order": 0.53, "charge": -0.63, "hydrogen_bonds_accepted": 0, "angle_from_the_leaving_atom": 100}, {"atoms": "Si2–O7", "group": "O(O)", "length_ang": 1.805, "bond_order": 0.55, "charge": -0.52, "hydrogen_bonds_accepted": 0, "angle_from_the_leaving_atom": 100}, {"atoms": "Si2–O11", "group": "O(C)", "length_ang": 2.491, "bond_order": 0.13, "charge": -0.53, "hydrogen_bonds_accepted": 1, "angle_from_the_leaving_atom": 170}], "other_changing_bonds": [{"atoms": "O1–H28", "length_ang": 1.361, "bond_order": 0.28}, {"atoms": "O13–H28", "length_ang": 1.09, "bond_order": 0.55}]}, {"point": "intermediate 2", "what": "an adduct", "molecules": "Si₂C₃H₁₀O₄F₂ + 3 H₂O", "free_energy_at_25_C_kJ_per_mol": {"ωB97M-V": 40.9, "PBE0-D3(BJ)": 47.9, "r²SCAN-D4": 37.1, "LC-ωPBE-D3(BJ)": 43.6, "ωB97M-V in C-PCM": 45.9}, "energy_without_thermal_terms_by_ωB97M-V_kJ_per_mol": -20.0, "centre": "Si2", "centre's_charge": 1.8, "centre's_neighbours": [{"atoms": "Si2–C5", "group": "CH₂(Si), which leaves", "length_ang": 1.888, "bond_order": 0.72, "charge": -1.11}, {"atoms": "Si2–O1", "group": "OH₂", "length_ang": 1.883, "bond_order": 0.42, "charge": -0.72, "hydrogen_bonds_accepted": 0, "angle_from_the_leaving_atom": 93}, {"atoms": "Si2–F3", "group": "F", "length_ang": 1.689, "bond_order": 0.52, "charge": -0.64, "hydrogen_bonds_accepted": 0, "angle_from_the_leaving_atom": 98}, {"atoms": "Si2–F4", "group": "F", "length_ang": 1.673, "bond_order": 0.53, "charge": -0.63, "hydrogen_bonds_accepted": 0, "angle_from_the_leaving_atom": 104}, {"atoms": "Si2–O7", "group": "O(O)", "length_ang": 1.837, "bond_order": 0.49, "charge": -0.48, "hydrogen_bonds_accepted": 1, "angle_from_the_leaving_atom": 90}, {"atoms": "Si2–O11", "group": "O(C)", "length_ang": 1.957, "bond_order": 0.36, "charge": -0.52, "hydrogen_bonds_accepted": 0, "angle_from_the_leaving_atom": 169}]}, {"point": "saddle 3", "what": "Between the two ends of its descents, C5–O7 forms, Si2–C5 breaks and O7–O8 breaks.", "unstable_mode_per_cm": "563i", "that_mode_mostly_changes": ["O7–O8", "C5–O7"], "free_energy_at_25_C_kJ_per_mol": {"ωB97M-V": 123.6, "PBE0-D3(BJ)": 113.3, "r²SCAN-D4": 73.9, "LC-ωPBE-D3(BJ)": 147.0, "ωB97M-V in C-PCM": 130.8}, "energy_without_thermal_terms_by_ωB97M-V_kJ_per_mol": 58.8, "centre": "Si2", "centre's_charge": 1.88, "centre's_neighbours": [{"atoms": "Si2–C5", "group": "CH₂(Si), which leaves", "length_ang": 2.0, "bond_order": 0.49, "charge": -1.0}, {"atoms": "Si2–O1", "group": "OH₂", "length_ang": 1.908, "bond_order": 0.39, "charge": -0.71, "hydrogen_bonds_accepted": 0, "angle_from_the_leaving_atom": 90}, {"atoms": "Si2–F3", "group": "F", "length_ang": 1.685, "bond_order": 0.53, "charge": -0.64, "hydrogen_bonds_accepted": 0, "angle_from_the_leaving_atom": 96}, {"atoms": "Si2–F4", "group": "F", "length_ang": 1.653, "bond_order": 0.56, "charge": -0.62, "hydrogen_bonds_accepted": 0, "angle_from_the_leaving_atom": 102}, {"atoms": "Si2–O7", "group": "O(O)", "length_ang": 1.703, "bond_order": 0.57, "charge": -0.5, "hydrogen_bonds_accepted": 0, "angle_from_the_leaving_atom": 73}, {"atoms": "Si2–O11", "group": "O(C)", "length_ang": 1.837, "bond_order": 0.45, "charge": -0.58, "hydrogen_bonds_accepted": 0, "angle_from_the_leaving_atom": 162}], "other_changing_bonds": [{"atoms": "C5–O7", "length_ang": 2.212, "bond_order": 0.3}, {"atoms": "O7–O8", "length_ang": 1.771, "bond_order": 0.56}]}, {"point": "the products' complex", "molecules": "SiH₂O₂F₂ + C₂H₄O₂ + SiCH₆O + 2 H₂O", "free_energy_at_25_C_kJ_per_mol": {"ωB97M-V": -295.6, "PBE0-D3(BJ)": -290.9, "r²SCAN-D4": -291.0, "LC-ωPBE-D3(BJ)": -294.3, "ωB97M-V in C-PCM": -287.8}, "energy_without_thermal_terms_by_ωB97M-V_kJ_per_mol": -359.6, "centre": "Si2", "centre's_charge": 2.04, "centre's_neighbours": [{"atoms": "Si2–C5", "group": "CH₂(O)(Si), which leaves", "length_ang": 4.046, "bond_order": 0, "charge": -0.43}, {"atoms": "Si2–O1", "group": "OH", "length_ang": 1.605, "bond_order": 0.81, "charge": -0.93, "hydrogen_bonds_accepted": 0}, {"atoms": "Si2–F3", "group": "F", "length_ang": 1.604, "bond_order": 0.63, "charge": -0.58, "hydrogen_bonds_accepted": 0}, {"atoms": "Si2–F4", "group": "F", "length_ang": 1.604, "bond_order": 0.62, "charge": -0.59, "hydrogen_bonds_accepted": 0}, {"atoms": "Si2–O14", "group": "OH", "length_ang": 1.598, "bond_order": 0.83, "charge": -0.94, "hydrogen_bonds_accepted": 0}]}], "barrier": {"at_25_C_kJ_per_mol": {"ωB97M-V": 123.6, "PBE0-D3(BJ)": 113.3, "r²SCAN-D4": 73.9, "LC-ωPBE-D3(BJ)": 147.0, "ωB97M-V in C-PCM": 130.8}, "range_over_the_methods_kJ_per_mol": 73.1, "that_range_as_percent_of_ωB97M-V's_barrier": 59, "by_ωB97M-V_it_runs": "from the separate reactants to saddle 3", "its_parts_by_ωB97M-V_kJ_per_mol": {"energy_in_a_vacuum": 100.6, "the_continuum": -41.9, "zero_point_energy": 7.1, "thermal_enthalpy": -1.5, "minus_T_times_entropy": 59.3}, "the_same_rise_by_the_structures'_B3LYP-D4_kJ_per_mol": 109.8}, "rates": [{"celsius": 25, "barrier_by_ωB97M-V_kJ_per_mol": 123.6, "log10_of_the_rate_per_second_with_1_mol_per_L_of_etchant": {"ωB97M-V": -8.9, "PBE0-D3(BJ)": -7.1, "r²SCAN-D4": -0.2, "LC-ωPBE-D3(BJ)": -13.0, "ωB97M-V in C-PCM": -10.1}, "log10_of_the_dilute_rate_constant_from_the_separate_reactants_by_ωB97M-V_L_per_mol_s": -8.9}, {"celsius": 80, "barrier_by_ωB97M-V_kJ_per_mol": 134.5, "log10_of_the_rate_per_second_with_1_mol_per_L_of_etchant": {"ωB97M-V": -7.0, "PBE0-D3(BJ)": -5.5, "r²SCAN-D4": 0.3, "LC-ωPBE-D3(BJ)": -10.5, "ωB97M-V in C-PCM": -8.1}}], "net_reaction": {"about": "That bond's reaction with the neutral reagent, between separate molecules in the continuum with no explicit water, each at 1 mol/L but for water, which is pure. The path's own products may differ from these, as by taking up water. Against eight measured equilibria, ωB97M-V's net reactions are 28 kJ/mol (109%) too favourable for the four in which HF replaces a borate's OH, and 6 (47%) off on average for the rest.", "smiles": "CC(=O)OO + O[Si](F)(F)C[SiH3] >> CC(=O)O + O[Si](F)(F)OC[SiH3]", "free_energy_at_25_C_kJ_per_mol": {"ωB97M-V": -299.4, "PBE0-D3(BJ)": -289.9, "r²SCAN-D4": -286.9, "LC-ωPBE-D3(BJ)": -297.1, "CCSD(T)": -306.7, "ωB97M-V in C-PCM": -299.8}, "energy_without_thermal_terms_by_ωB97M-V_kJ_per_mol": -306.3}, "other_saddles_or_held_points": {"about": "These are the structures' own B3LYP-D4 energies, with no thermal terms, above the reactants' complex. None is on the paths above.", "list": [{"between": ["the reactants' complex", "an adduct"], "is_a_saddle": true, "energy_kJ_per_mol": 80.4, "changing_bonds_ang": ["Si–O 2.27", "Si–O 1.95", "O–H 1.15", "O–H 1.28"]}, {"between": ["the reactants' complex", "intermediate 2"], "is_a_saddle": true, "energy_kJ_per_mol": 86.8, "changing_bonds_ang": ["Si–O 2.17", "Si–O 1.95", "O–H 1.20", "O–H 1.22"]}, {"between": ["the products' complex", "intermediate 1"], "is_a_saddle": true, "energy_kJ_per_mol": 95.1, "changing_bonds_ang": ["Si–C 2.01", "C–O 2.11", "O–O 1.80", "O–H 1.56", "O–H 1.03"]}, {"between": ["the products' complex", "an adduct"], "is_a_saddle": true, "energy_kJ_per_mol": 112.7, "changing_bonds_ang": ["Si–C 2.02", "C–O 2.24", "O–O 1.74"]}]}, "starts_in_the_search": 7127, "series": ["Si–CH₂SiH₃, with OH or F on the centre, in which what changes is the number of F groups on the centre", "Si(OH)F₂–CH₂SiH₃ with each etchant"], "structures_ang": {"the separate cluster": ["O -2.133 -0.373 -1.530", "Si -1.218 0.187 -0.316", "F -1.182 1.797 -0.374", "F -1.950 -0.107 1.090", "C 0.461 -0.518 -0.341", "Si 1.703 0.136 0.915", "H -3.053 -0.086 -1.651", "H 0.880 -0.361 -1.351", "H 0.367 -1.610 -0.201", "H 1.187 -0.039 2.296", "H 1.958 1.580 0.682", "H 2.980 -0.606 0.781"], "the reactants' complex": ["O 2.142 -0.320 0.070", "Si 0.985 -0.997 0.965", "F -0.199 -1.525 0.006", "F 1.550 -2.368 1.607", "C 0.333 0.097 2.272", "Si -0.806 -0.665 3.563", "O -0.341 1.682 -1.968", "O -1.110 1.450 -0.781", "C -2.158 0.629 -1.003", "C -2.951 0.445 0.256", "O -2.398 0.133 -2.083", "O 2.768 -1.294 -2.235", "O 0.478 -0.586 -3.490", "O 1.931 2.268 -0.853", "H 2.102 1.408 -0.405", "H -0.205 0.922 1.774", "H 1.192 0.548 2.799", "H -0.043 -1.593 4.435", "H -1.394 0.407 4.404", "H -1.907 -1.422 2.918", "H 0.540 1.967 -1.544", "H -2.916 -0.620 0.532", "H -3.998 0.711 0.046", "H -2.566 1.054 1.081", "H 2.859 -2.259 -2.230", "H 1.934 -1.107 -2.744", "H 0.096 0.131 -2.939", "H 2.429 -0.739 -0.814", "H 1.850 2.921 -0.140", "H -0.200 -1.278 -3.498"], "saddle 1": ["O -1.277 -1.114 -1.986", "Si -0.804 0.461 -1.924", "F -1.055 0.740 -3.546", "F -1.956 1.521 -1.462", "C 0.970 0.990 -1.839", "Si 1.256 2.840 -1.726", "O -0.571 0.185 0.160", "O -1.762 -0.013 0.927", "C -2.002 -1.309 1.197", "C -3.198 -1.468 2.080", "O -1.320 -2.218 0.755", "O 2.918 -0.577 1.469", "O 0.960 1.041 1.814", "O 1.469 -2.415 0.104", "H -1.169 -1.638 -1.175", "H 1.503 0.514 -1.002", "H 1.449 0.642 -2.770", "H 0.762 3.369 -0.428", "H 0.551 3.559 -2.819", "H 2.706 3.148 -1.826", "H 0.222 0.676 0.990", "H -3.717 -0.516 2.245", "H -3.876 -2.203 1.623", "H -2.854 -1.875 3.044", "H 2.438 -1.300 0.982", "H 3.254 -0.986 2.282", "H 1.795 0.450 1.731", "H 1.226 1.958 1.636", "H 1.553 -2.224 -0.843", "H 0.527 -2.241 0.308"], "intermediate 1": ["O -0.756 2.007 0.588", "Si 0.437 1.665 -0.559", "F 0.664 3.328 -0.869", "F 1.966 1.572 0.050", "C 0.127 1.240 -2.353", "Si 1.684 0.895 -3.334", "O 0.220 -0.124 -0.220", "O 0.404 -0.427 1.176", "C 0.997 -1.606 1.414", "C 1.551 -2.385 0.269", "O 1.021 -1.946 2.591", "O -1.312 -0.772 3.757", "O -2.246 -1.287 -0.202", "O -2.406 0.395 1.732", "H -0.934 2.951 0.717", "H -0.393 2.084 -2.836", "H -0.516 0.350 -2.450", "H 1.362 0.613 -4.758", "H 2.406 -0.284 -2.788", "H 2.612 2.056 -3.300", "H -1.359 -0.923 -0.445", "H 0.728 -2.697 -0.391", "H 2.078 -3.265 0.655", "H 2.225 -1.754 -0.329", "H -0.445 -1.143 3.478", "H -1.109 -0.157 4.479", "H -2.472 -0.320 0.999", "H -2.824 -1.098 -0.957", "H -1.750 1.075 1.341", "H -1.959 -0.045 2.545"], "saddle 2": ["O 0.665 1.561 0.610", "Si 1.439 0.017 0.428", "F 0.259 -0.326 -0.753", "F 2.142 0.236 1.950", "C 2.934 0.309 -0.657", "Si 2.583 0.584 -2.469", "O 1.604 -1.759 0.702", "O 0.410 -2.545 0.711", "C -0.601 -1.952 1.347", "C -1.828 -2.798 1.407", "O -0.487 -0.810 1.776", "O -2.370 0.621 -1.032", "O -0.868 2.648 -0.959", "O -2.892 0.654 1.641", "H 0.995 2.107 1.338", "H 3.470 1.195 -0.274", "H 3.635 -0.539 -0.568", "H 2.058 -0.641 -3.127", "H 1.595 1.677 -2.678", "H 3.821 0.975 -3.200", "H -3.622 0.105 1.967", "H -1.623 -3.834 1.113", "H -2.235 -2.757 2.427", "H -2.572 -2.359 0.723", "H -1.610 0.008 -1.028", "H -2.688 0.607 -0.091", "H -0.421 2.775 -1.815", "H -0.146 2.208 -0.271", "H -2.080 0.151 1.864", "H -1.568 1.881 -1.078"], "intermediate 2": ["O -0.177 -0.888 0.645", "Si -0.331 0.985 0.527", "F -0.180 2.667 0.536", "F -0.422 0.946 2.196", "C -2.137 0.899 -0.016", "Si -3.385 0.930 1.370", "O 0.191 0.887 -1.232", "O 1.610 0.773 -1.439", "C 2.258 0.828 -0.299", "C 3.734 0.730 -0.380", "O 1.612 0.948 0.755", "O -0.170 -2.441 -1.459", "O -0.879 -0.574 -3.322", "O 1.665 -1.902 2.242", "H -0.177 -1.458 -0.191", "H -2.321 -0.018 -0.600", "H -2.360 1.749 -0.682", "H -4.776 0.901 0.834", "H -3.268 2.161 2.198", "H -3.245 -0.244 2.271", "H 1.336 -2.090 3.135", "H 4.071 0.653 -1.420", "H 4.168 1.619 0.102", "H 4.048 -0.157 0.192", "H -0.819 -3.154 -1.355", "H -0.499 -1.890 -2.213", "H -1.835 -0.430 -3.396", "H 0.508 -1.264 1.275", "H 2.360 -1.236 2.370", "H -0.577 0.070 -2.643"], "saddle 3": ["O -0.783 -0.944 0.554", "Si -0.464 0.708 1.454", "F -0.033 2.065 2.355", "F -0.419 -0.237 2.810", "C -2.406 1.164 1.316", "Si -3.372 1.647 -0.208", "O -0.684 1.527 -0.023", "O 0.892 1.629 -0.825", "C 1.698 0.999 -0.070", "C 3.132 0.899 -0.467", "O 1.306 0.471 1.020", "O 1.874 -2.576 -1.394", "O -0.279 -0.919 -2.082", "O 0.788 -2.974 1.079", "H -0.701 -0.906 -0.438", "H -2.530 1.936 2.089", "H -2.804 0.189 1.648", "H -4.829 1.640 0.114", "H -3.175 0.678 -1.316", "H -3.045 3.014 -0.682", "H 1.297 -2.892 0.232", "H 3.473 -0.135 -0.318", "H 3.279 1.216 -1.506", "H 3.712 1.550 0.206", "H 1.177 -1.966 -1.724", "H 2.686 -2.045 -1.385", "H -0.937 -1.224 -2.727", "H -0.213 -1.725 0.847", "H 1.427 -2.784 1.783", "H -0.064 -0.007 -2.338"], "the products' complex": ["O -1.307 2.158 -0.608", "Si -2.307 0.998 -0.127", "F -3.022 1.377 1.258", "F -3.512 1.029 -1.185", "C 0.884 -0.535 -2.086", "Si 0.050 0.211 -3.609", "O 0.036 -1.541 -1.504", "O 1.406 -0.483 1.659", "C 0.486 -0.134 2.396", "C -0.286 -1.064 3.281", "O 0.107 1.131 2.483", "O 1.524 -2.853 0.321", "O 1.127 2.561 0.463", "O -1.729 -0.479 0.060", "H -0.403 2.294 -0.224", "H 1.108 0.257 -1.347", "H 1.849 -0.980 -2.385", "H -1.330 0.647 -3.281", "H 0.841 1.380 -4.069", "H -0.021 -0.796 -4.699", "H 0.573 -2.088 -0.870", "H -0.067 -2.107 3.024", "H 0.008 -0.875 4.327", "H -1.362 -0.860 3.197", "H 1.514 -2.095 0.953", "H 1.032 -3.561 0.764", "H 1.397 3.487 0.572", "H 1.852 2.127 -0.017", "H 0.608 1.690 1.823", "H -1.056 -0.897 -0.572"]}, "run_times": ["search by a learned potential (OrbMol-v2) plus a model of solvation (30 atoms): 629 s on 32 vCPUs (Intel Xeon).", "convergence of saddles, with the descents to their ends, by B3LYP-D4 in C-PCM water, in PySCF, 7 runs (30 atoms): 702 to 2,445 s each on 16 vCPUs (AMD EPYC, Intel Xeon).", "relaxation of the lowest candidates by B3LYP-D4 in C-PCM water, in PySCF, 4 runs (30 atoms): 568 to 1,307 s each on 16 vCPUs (AMD EPYC, Intel Xeon).", "vibrations by B3LYP-D4 in C-PCM water, in PySCF, 7 runs (30 atoms): 628 to 1,057 s each on 32 vCPUs (AMD EPYC, Intel Xeon).", "def2-TZVPD single points in PySCF, in four functionals in SMD water, and in ωB97M-V also in C-PCM and a vacuum, 9 runs (30 atoms): 950 to 1,318 s each on 8 vCPUs (AMD EPYC, Intel Xeon).", "search by a learned potential (OrbMol-v2) plus a model of solvation, 3 runs (12 to 18 atoms): 79 to 634 s each on 16 vCPUs (AMD EPYC).", "relaxation of the lowest candidates by B3LYP-D4 in C-PCM water, in PySCF, 5 runs (8 to 18 atoms): 30 to 246 s each on 4 vCPUs (AMD EPYC).", "vibrations by B3LYP-D4 in C-PCM water, in PySCF, 3 runs (8 to 12 atoms): 50 to 220 s each on 4 vCPUs (AMD EPYC).", "vibrations by B3LYP-D4 in C-PCM water, in PySCF, 2 runs (13 to 18 atoms): 111 to 214 s each on 16 vCPUs (AMD EPYC).", "search by a learned potential (OrbMol-v2) plus a model of solvation, 2 runs (8 to 9 atoms): 22 to 279 s each on 4 vCPUs (AMD EPYC).", "def2-TZVPD single points in PySCF, in four functionals in SMD water, and in ωB97M-V also in C-PCM and a vacuum, 5 runs (8 to 18 atoms): 44 to 325 s each on 4 vCPUs (AMD EPYC, Intel Xeon)."]}